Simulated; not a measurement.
{"formula": "TaMnRhGa", "space_group": "F-43m", "property": "orbital make-up of the electronic states", "method": {"name": "r²SCAN, with Löwdin's projections of the states", "program": "our DFT code", "known_error": "In our tests on 61 crystals, our DFT code and VASP agreed within 0.05 eV on a centre and 1 point on a share nine times in ten, but another choice of orbitals often changes a share by 10 to 60% of itself, and typically moves a centre by 0.1 eV, or by 0.3 for an early metal's d and 0.7 for a metal's p."}, "notes": ["Our DFT code projects the states on free atoms' orbitals, made orthogonal by Löwdin's method, and our own script averages over energy, so counts and shares are approximate.", "A shell's centre is the mean energy of the middle 80% of its filled states, over all its element's atoms, and its marks are the means around their 10% and 90% points. Its count includes its share of the bonds, so a formally empty shell has one too.", "Energies are from the valence-band top, and states are counted down to −12 eV, or −17 for Ta 5d, Ga 4s and Ga 4p. A shell may have gaps between its marks, so its centre is a mean and needn't be a level. Weight in a distant band can pull a mark far out, and the centre too.", "The shares of the highest filled and the lowest empty state are means over any states that are degenerate with them. Those within 0.3 eV can differ, since a flatter band nearby can outweigh that state.", "The rest of the states lies in shells that aren't named, such as most elements' outer s, or in no orbital, as between the atoms. Most metals' empty p shells aren't projected on, so their neighbours' counts and shares take in part of that weight.", "These states are calculated without spin–orbit coupling, which would split Ta 5d.", "The remaining notes are on the crystal's structure and ground state.", "In an intermetallic compound, boride, carbide or silicide of a transition metal, the gap in r²SCAN can be too wide as well as too narrow."], "values": {"filled_shells": {"Ta 5d": {"electrons_per_atom": 3.8, "centre_eV": -3.47, "lower_mark_eV": -6.3, "upper_mark_eV": -1.4}, "Mn 3d": {"electrons_per_atom": 6.1, "centre_eV": -1.55, "lower_mark_eV": -3.9, "upper_mark_eV": -0.8}, "Rh 4d": {"electrons_per_atom": 8.2, "centre_eV": -4.05, "lower_mark_eV": -5.7, "upper_mark_eV": -1.9}, "Ga 4s": {"electrons_per_atom": 1.1, "centre_eV": -8.05, "lower_mark_eV": -9.5, "upper_mark_eV": -3.1}, "Ga 4p": {"electrons_per_atom": 2.5, "centre_eV": -4.13, "lower_mark_eV": -6.5, "upper_mark_eV": -1.7}}, "shares_within_0.3_eV_of_the_valence_band_top_percent": {"Mn 3d": 54, "Ta 5d": 20, "Rh 4d": 18, "Ga 4p": 3, "the rest": 5}, "shares_within_0.3_eV_of_the_conduction_band_bottom_percent": {"Rh 4d": 34, "Mn 3d": 32, "Ta 5d": 22, "Ga 4p": 5, "the rest": 6}, "shares_of_the_highest_filled_state_percent": {"Mn 3d": 45, "Ta 5d": 29, "Rh 4d": 18, "Ga 4p": 2, "the rest": 6}, "shares_of_the_lowest_empty_state_percent": {"Rh 4d": 52, "Ta 5d": 27, "Ga 4p": 9, "Mn 3d": 1, "the rest": 12}}, "structure": {"cell": {"a": 6.056}, "sites": [["Ta", "4a", 0, 0, 0], ["Mn", "4c", 0.25, 0.25, 0.25], ["Rh", "4d", 0.75, 0.75, 0.75], ["Ga", "4b", 0.5, 0.5, 0.5]], "relaxed_in": "r²SCAN", "starting_structure": "a calculated one from the Open Quantum Materials Database"}, "ground_state": {"method": "r²SCAN", "program": "our DFT code", "energy_above_hull_meV_per_atom": 89, "magnetic_order": "none"}, "run_times": {"this_property": ["Our DFT code, r²SCAN single point with density of states (4 atoms, 9×9×9 k-mesh, 16×16×16 k-mesh for the density of states): 14 s on 4 vCPUs (AMD EPYC)."]}}